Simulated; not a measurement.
{"series": "on several surfaces: W(NtBu)₂(NMe₂)₂ binds at X–H and loses NMe₂ as HNMe₂", "what_changes": "the surface", "about": "These values are gathered from the members' own records, and the series may have further members that aren't given here. A pair of members is compared in the methods that have both. The methods disagree on it if two put it in opposite orders, each by more than any stated margin, and it's otherwise too close to tell if one is within that margin. Signs are counted likewise. A percentage is null where the mean size is within the margin. Agreement between methods doesn't show that they're right.", "quantities": [{"quantity": "the barrier from the lowest earlier minimum on the surface to the saddle, in eV", "methods_and_checks": [{"for": ["Si(100)-(2×1), with one H on each dimer atom"], "about": "Plane-wave PAW DFT on slabs in VASP 6.6.1, with no zero-point terms. A learned potential proposed the structures, r²SCAN+rVV10 converged them, and any other method is a single point on those. This sort of step hasn't been checked against measurements. Where 17 of our saddles' energies from the gas were set against experiments, mostly for small molecules on silicon and metals, r²SCAN+rVV10 was off by 0.38 eV on average (70% of their mean size), and too low in 16. On the same structures the error was 0.30 eV (55%) in rev-vdW-DF2, 0.28 eV (51%) in RPBE. These checks, and any counts of repeated searches, are from calculations in our DFT code, another code. On our DFT code's structures for 81 cases, VASP's barriers and energies differed from that code's by a mean 0.016 eV in r²SCAN+rVV10 (1.4% of their mean size), by 0.009 eV or less in HSE06-D3(BJ) and RPBE (under 1%), and by 0.031 eV in rev-vdW-DF2 (3%). In the 38 quickest of 64 cases that were repeated whole, r²SCAN+rVV10's values differed by a median 0.013 eV (1%). But three of those searches ended with another path or site, and had values up to fourfold, or 1.5 eV, apart. RPBE has no dispersion term, so can put a state that dispersion binds, as it does a large adsorbed molecule, far too high. The methods' agreement is therefore also counted without it."}, {"for": ["amorphous InGaZnO₄ with 6.9 OH per nm²"], "about": "Plane-wave PAW DFT on slabs in VASP 6.6.1, with no zero-point terms. A learned potential proposed the structures, r²SCAN+rVV10 converged them, and any other method is a single point on those. This sort of step missed our check against measurements. Against 4 measured apparent activation energies, of silanes with silica's OH and of water with Al–CH₃, with zero-point terms added, r²SCAN+rVV10 was off by 0.27 eV on average (31% of their mean size), and too low in 2. On the same structures the error was 0.26 eV (30%) in HSE06-D3(BJ), 0.28 eV (33%) in rev-vdW-DF2, 0.48 eV (56%) in RPBE. Of 5 differences over 0.3 eV between those cases, r²SCAN+rVV10 had the right sign in 3, and was off by 0.45 eV (55%) on average. One reference was measured in supercritical CO₂, and one is our slope through two measured rates. No barrier of a metal precursor, or on a nitride, was checked. As a rough test of energies, one molecule's ligand exchanges in r²SCAN+rVV10 released this share of a whole cycle's measured heat, which includes the film's condensation: 72% for Al₂O₃. These checks, and any counts of repeated searches, are from calculations in our DFT code, another code. On our DFT code's structures for 81 cases, VASP's barriers and energies differed from that code's by a mean 0.016 eV in r²SCAN+rVV10 (1.4% of their mean size), by 0.009 eV or less in HSE06-D3(BJ) and RPBE (under 1%), and by 0.031 eV in rev-vdW-DF2 (3%). In the 38 quickest of 64 cases that were repeated whole, r²SCAN+rVV10's values differed by a median 0.013 eV (1%). But three of those searches ended with another path or site, and had values up to fourfold, or 1.5 eV, apart. RPBE has no dispersion term, so can put a state that dispersion binds, as it does a large adsorbed molecule, far too high. The methods' agreement is therefore also counted without it."}], "members": [{"member": "Si(100)-(2×1), with one H on each dimer atom", "note": "Its own record lists a doubt. Its saddle is very loose, or another motion's.", "r²SCAN+rVV10": 0.89, "HSE06-D3(BJ)": 0.74, "rev-vdW-DF2": 0.8, "RPBE": 0.77}, {"member": "amorphous InGaZnO₄ with 6.9 OH per nm²", "note": "Its own record lists a doubt. It lies at whichever site of one amorphous patch its own search chose, so a difference from another member can be that of their sites.", "r²SCAN+rVV10": 0.27, "HSE06-D3(BJ)": 0.28, "rev-vdW-DF2": 0.22, "RPBE": 0.38}], "agreement": {"margin": 0.03, "all methods but RPBE": {"on_each_member's_sign": {"agree": 2, "disagree": 0}, "on_each_pair's_order": {"agree": 1, "disagree": 0}}, "all methods": {"on_each_member's_sign": {"agree": 2, "disagree": 0}, "on_each_pair's_order": {"agree": 1, "disagree": 0}}, "HSE06-D3(BJ) against r²SCAN+rVV10": {"on_each_member's_sign": {"agree": 2, "disagree": 0}, "on_each_pair's_order": {"agree": 1, "disagree": 0}, "mean_difference": -0.07, "mean_absolute_difference_as_percent_of_the_mean_size": 13.8, "mean_absolute_difference_in_changes_between_members_as_percent_of_their_mean_size": 25.8}, "rev-vdW-DF2 against r²SCAN+rVV10": {"on_each_member's_sign": {"agree": 2, "disagree": 0}, "on_each_pair's_order": {"agree": 1, "disagree": 0}, "mean_difference": -0.07, "mean_absolute_difference_as_percent_of_the_mean_size": 12.1, "mean_absolute_difference_in_changes_between_members_as_percent_of_their_mean_size": 6.5}, "RPBE against r²SCAN+rVV10": {"on_each_member's_sign": {"agree": 2, "disagree": 0}, "on_each_pair's_order": {"agree": 1, "disagree": 0}, "mean_difference": -0.005, "mean_absolute_difference_as_percent_of_the_mean_size": 19.8, "mean_absolute_difference_in_changes_between_members_as_percent_of_their_mean_size": 37.1}}}, {"quantity": "the largest rise on the whole way from the reactants to the products, any desorption included, in eV", "methods_and_checks": [{"for": ["Si(100)-(2×1), with one H on each dimer atom"], "about": "Plane-wave PAW DFT on slabs in VASP 6.6.1, with no zero-point terms. A learned potential proposed the structures, r²SCAN+rVV10 converged them, and any other method is a single point on those. This sort of step hasn't been checked against measurements. Where 17 of our saddles' energies from the gas were set against experiments, mostly for small molecules on silicon and metals, r²SCAN+rVV10 was off by 0.38 eV on average (70% of their mean size), and too low in 16. On the same structures the error was 0.30 eV (55%) in rev-vdW-DF2, 0.28 eV (51%) in RPBE. These checks, and any counts of repeated searches, are from calculations in our DFT code, another code. On our DFT code's structures for 81 cases, VASP's barriers and energies differed from that code's by a mean 0.016 eV in r²SCAN+rVV10 (1.4% of their mean size), by 0.009 eV or less in HSE06-D3(BJ) and RPBE (under 1%), and by 0.031 eV in rev-vdW-DF2 (3%). In the 38 quickest of 64 cases that were repeated whole, r²SCAN+rVV10's values differed by a median 0.013 eV (1%). But three of those searches ended with another path or site, and had values up to fourfold, or 1.5 eV, apart. RPBE has no dispersion term, so can put a state that dispersion binds, as it does a large adsorbed molecule, far too high. The methods' agreement is therefore also counted without it."}, {"for": ["amorphous InGaZnO₄ with 6.9 OH per nm²"], "about": "Plane-wave PAW DFT on slabs in VASP 6.6.1, with no zero-point terms. A learned potential proposed the structures, r²SCAN+rVV10 converged them, and any other method is a single point on those. This sort of step missed our check against measurements. Against 4 measured apparent activation energies, of silanes with silica's OH and of water with Al–CH₃, with zero-point terms added, r²SCAN+rVV10 was off by 0.27 eV on average (31% of their mean size), and too low in 2. On the same structures the error was 0.26 eV (30%) in HSE06-D3(BJ), 0.28 eV (33%) in rev-vdW-DF2, 0.48 eV (56%) in RPBE. Of 5 differences over 0.3 eV between those cases, r²SCAN+rVV10 had the right sign in 3, and was off by 0.45 eV (55%) on average. One reference was measured in supercritical CO₂, and one is our slope through two measured rates. No barrier of a metal precursor, or on a nitride, was checked. As a rough test of energies, one molecule's ligand exchanges in r²SCAN+rVV10 released this share of a whole cycle's measured heat, which includes the film's condensation: 72% for Al₂O₃. These checks, and any counts of repeated searches, are from calculations in our DFT code, another code. On our DFT code's structures for 81 cases, VASP's barriers and energies differed from that code's by a mean 0.016 eV in r²SCAN+rVV10 (1.4% of their mean size), by 0.009 eV or less in HSE06-D3(BJ) and RPBE (under 1%), and by 0.031 eV in rev-vdW-DF2 (3%). In the 38 quickest of 64 cases that were repeated whole, r²SCAN+rVV10's values differed by a median 0.013 eV (1%). But three of those searches ended with another path or site, and had values up to fourfold, or 1.5 eV, apart. RPBE has no dispersion term, so can put a state that dispersion binds, as it does a large adsorbed molecule, far too high. The methods' agreement is therefore also counted without it."}], "members": [{"member": "Si(100)-(2×1), with one H on each dimer atom", "note": "Its own record lists a doubt. Its saddle is very loose, or another motion's.", "r²SCAN+rVV10": 0.89, "HSE06-D3(BJ)": 0.74, "rev-vdW-DF2": 0.8, "RPBE": 1.45}, {"member": "amorphous InGaZnO₄ with 6.9 OH per nm²", "note": "Its own record lists a doubt. It lies at whichever site of one amorphous patch its own search chose, so a difference from another member can be that of their sites.", "r²SCAN+rVV10": 0.54, "HSE06-D3(BJ)": 0.51, "rev-vdW-DF2": 0.59, "RPBE": 1.71}], "agreement": {"margin": 0.03, "all methods but RPBE": {"on_each_member's_sign": {"agree": 2, "disagree": 0}, "on_each_pair's_order": {"agree": 1, "disagree": 0}}, "all methods": {"on_each_member's_sign": {"agree": 2, "disagree": 0}, "on_each_pair's_order": {"agree": 0, "disagree": 1}}, "HSE06-D3(BJ) against r²SCAN+rVV10": {"on_each_member's_sign": {"agree": 2, "disagree": 0}, "on_each_pair's_order": {"agree": 1, "disagree": 0}, "mean_difference": -0.09, "mean_absolute_difference_as_percent_of_the_mean_size": 12.6, "mean_absolute_difference_in_changes_between_members_as_percent_of_their_mean_size": 34.3}, "rev-vdW-DF2 against r²SCAN+rVV10": {"on_each_member's_sign": {"agree": 2, "disagree": 0}, "on_each_pair's_order": {"agree": 1, "disagree": 0}, "mean_difference": -0.02, "mean_absolute_difference_as_percent_of_the_mean_size": 9.8, "mean_absolute_difference_in_changes_between_members_as_percent_of_their_mean_size": 40.0}, "RPBE against r²SCAN+rVV10": {"on_each_member's_sign": {"agree": 2, "disagree": 0}, "on_each_pair's_order": {"agree": 0, "disagree": 1}, "mean_difference": 0.865, "mean_absolute_difference_as_percent_of_the_mean_size": 121.0, "mean_absolute_difference_in_changes_between_members_as_percent_of_their_mean_size": 174.3}}}, {"quantity": "the saddle's energy from the gas, in eV", "methods_and_checks": [{"for": ["Si(100)-(2×1), with one H on each dimer atom"], "about": "Plane-wave PAW DFT on slabs in VASP 6.6.1, with no zero-point terms. A learned potential proposed the structures, r²SCAN+rVV10 converged them, and any other method is a single point on those. This sort of step hasn't been checked against measurements. Where 17 of our saddles' energies from the gas were set against experiments, mostly for small molecules on silicon and metals, r²SCAN+rVV10 was off by 0.38 eV on average (70% of their mean size), and too low in 16. On the same structures the error was 0.30 eV (55%) in rev-vdW-DF2, 0.28 eV (51%) in RPBE. These checks, and any counts of repeated searches, are from calculations in our DFT code, another code. On our DFT code's structures for 81 cases, VASP's barriers and energies differed from that code's by a mean 0.016 eV in r²SCAN+rVV10 (1.4% of their mean size), by 0.009 eV or less in HSE06-D3(BJ) and RPBE (under 1%), and by 0.031 eV in rev-vdW-DF2 (3%). In the 38 quickest of 64 cases that were repeated whole, r²SCAN+rVV10's values differed by a median 0.013 eV (1%). But three of those searches ended with another path or site, and had values up to fourfold, or 1.5 eV, apart. RPBE has no dispersion term, so can put a state that dispersion binds, as it does a large adsorbed molecule, far too high. The methods' agreement is therefore also counted without it."}, {"for": ["amorphous InGaZnO₄ with 6.9 OH per nm²"], "about": "Plane-wave PAW DFT on slabs in VASP 6.6.1, with no zero-point terms. A learned potential proposed the structures, r²SCAN+rVV10 converged them, and any other method is a single point on those. This sort of step missed our check against measurements. Against 4 measured apparent activation energies, of silanes with silica's OH and of water with Al–CH₃, with zero-point terms added, r²SCAN+rVV10 was off by 0.27 eV on average (31% of their mean size), and too low in 2. On the same structures the error was 0.26 eV (30%) in HSE06-D3(BJ), 0.28 eV (33%) in rev-vdW-DF2, 0.48 eV (56%) in RPBE. Of 5 differences over 0.3 eV between those cases, r²SCAN+rVV10 had the right sign in 3, and was off by 0.45 eV (55%) on average. One reference was measured in supercritical CO₂, and one is our slope through two measured rates. No barrier of a metal precursor, or on a nitride, was checked. As a rough test of energies, one molecule's ligand exchanges in r²SCAN+rVV10 released this share of a whole cycle's measured heat, which includes the film's condensation: 72% for Al₂O₃. These checks, and any counts of repeated searches, are from calculations in our DFT code, another code. On our DFT code's structures for 81 cases, VASP's barriers and energies differed from that code's by a mean 0.016 eV in r²SCAN+rVV10 (1.4% of their mean size), by 0.009 eV or less in HSE06-D3(BJ) and RPBE (under 1%), and by 0.031 eV in rev-vdW-DF2 (3%). In the 38 quickest of 64 cases that were repeated whole, r²SCAN+rVV10's values differed by a median 0.013 eV (1%). But three of those searches ended with another path or site, and had values up to fourfold, or 1.5 eV, apart. RPBE has no dispersion term, so can put a state that dispersion binds, as it does a large adsorbed molecule, far too high. The methods' agreement is therefore also counted without it."}], "members": [{"member": "Si(100)-(2×1), with one H on each dimer atom", "note": "Its own record lists a doubt. Its saddle is very loose, or another motion's.", "r²SCAN+rVV10": 0.13, "HSE06-D3(BJ)": -0.19, "rev-vdW-DF2": 0.06, "RPBE": 1.43}, {"member": "amorphous InGaZnO₄ with 6.9 OH per nm²", "note": "Its own record lists a doubt. It lies at whichever site of one amorphous patch its own search chose, so a difference from another member can be that of their sites.", "r²SCAN+rVV10": -1.24, "HSE06-D3(BJ)": -1.31, "rev-vdW-DF2": -1.05, "RPBE": 1.02}], "agreement": {"margin": 0.03, "all methods but RPBE": {"on_each_member's_sign": {"agree": 1, "disagree": 1}, "on_each_pair's_order": {"agree": 1, "disagree": 0}}, "all methods": {"on_each_member's_sign": {"agree": 0, "disagree": 2}, "on_each_pair's_order": {"agree": 1, "disagree": 0}}, "HSE06-D3(BJ) against r²SCAN+rVV10": {"on_each_member's_sign": {"agree": 1, "disagree": 1}, "on_each_pair's_order": {"agree": 1, "disagree": 0}, "mean_difference": -0.195, "mean_absolute_difference_as_percent_of_the_mean_size": 28.5, "mean_absolute_difference_in_changes_between_members_as_percent_of_their_mean_size": 18.2}, "rev-vdW-DF2 against r²SCAN+rVV10": {"on_each_member's_sign": {"agree": 2, "disagree": 0}, "on_each_pair's_order": {"agree": 1, "disagree": 0}, "mean_difference": 0.06, "mean_absolute_difference_as_percent_of_the_mean_size": 19.0, "mean_absolute_difference_in_changes_between_members_as_percent_of_their_mean_size": 19.0}, "RPBE against r²SCAN+rVV10": {"on_each_member's_sign": {"agree": 1, "disagree": 1}, "on_each_pair's_order": {"agree": 1, "disagree": 0}, "mean_difference": 1.78, "mean_absolute_difference_as_percent_of_the_mean_size": 259.9, "mean_absolute_difference_in_changes_between_members_as_percent_of_their_mean_size": 70.1}}}, {"quantity": "the adsorption energy, in eV", "methods_and_checks": [{"for": ["Si(100)-(2×1), with one H on each dimer atom"], "about": "Plane-wave PAW DFT on slabs in VASP 6.6.1, with no zero-point terms. A learned potential proposed the structures, r²SCAN+rVV10 converged them, and any other method is a single point on those. This sort of step hasn't been checked against measurements. Where 17 of our saddles' energies from the gas were set against experiments, mostly for small molecules on silicon and metals, r²SCAN+rVV10 was off by 0.38 eV on average (70% of their mean size), and too low in 16. On the same structures the error was 0.30 eV (55%) in rev-vdW-DF2, 0.28 eV (51%) in RPBE. These checks, and any counts of repeated searches, are from calculations in our DFT code, another code. On our DFT code's structures for 81 cases, VASP's barriers and energies differed from that code's by a mean 0.016 eV in r²SCAN+rVV10 (1.4% of their mean size), by 0.009 eV or less in HSE06-D3(BJ) and RPBE (under 1%), and by 0.031 eV in rev-vdW-DF2 (3%). In the 38 quickest of 64 cases that were repeated whole, r²SCAN+rVV10's values differed by a median 0.013 eV (1%). But three of those searches ended with another path or site, and had values up to fourfold, or 1.5 eV, apart. RPBE has no dispersion term, so can put a state that dispersion binds, as it does a large adsorbed molecule, far too high. The methods' agreement is therefore also counted without it."}, {"for": ["amorphous InGaZnO₄ with 6.9 OH per nm²"], "about": "Plane-wave PAW DFT on slabs in VASP 6.6.1, with no zero-point terms. A learned potential proposed the structures, r²SCAN+rVV10 converged them, and any other method is a single point on those. This sort of step missed our check against measurements. Against 4 measured apparent activation energies, of silanes with silica's OH and of water with Al–CH₃, with zero-point terms added, r²SCAN+rVV10 was off by 0.27 eV on average (31% of their mean size), and too low in 2. On the same structures the error was 0.26 eV (30%) in HSE06-D3(BJ), 0.28 eV (33%) in rev-vdW-DF2, 0.48 eV (56%) in RPBE. Of 5 differences over 0.3 eV between those cases, r²SCAN+rVV10 had the right sign in 3, and was off by 0.45 eV (55%) on average. One reference was measured in supercritical CO₂, and one is our slope through two measured rates. No barrier of a metal precursor, or on a nitride, was checked. As a rough test of energies, one molecule's ligand exchanges in r²SCAN+rVV10 released this share of a whole cycle's measured heat, which includes the film's condensation: 72% for Al₂O₃. These checks, and any counts of repeated searches, are from calculations in our DFT code, another code. On our DFT code's structures for 81 cases, VASP's barriers and energies differed from that code's by a mean 0.016 eV in r²SCAN+rVV10 (1.4% of their mean size), by 0.009 eV or less in HSE06-D3(BJ) and RPBE (under 1%), and by 0.031 eV in rev-vdW-DF2 (3%). In the 38 quickest of 64 cases that were repeated whole, r²SCAN+rVV10's values differed by a median 0.013 eV (1%). But three of those searches ended with another path or site, and had values up to fourfold, or 1.5 eV, apart. RPBE has no dispersion term, so can put a state that dispersion binds, as it does a large adsorbed molecule, far too high. The methods' agreement is therefore also counted without it."}], "members": [{"member": "Si(100)-(2×1), with one H on each dimer atom", "note": "Its own record lists a doubt.", "r²SCAN+rVV10": -0.76, "HSE06-D3(BJ)": -0.94, "rev-vdW-DF2": -0.74, "RPBE": 0.66}, {"member": "amorphous InGaZnO₄ with 6.9 OH per nm²", "note": "Its own record lists a doubt. It lies at whichever site of one amorphous patch its own search chose, so a difference from another member can be that of their sites.", "r²SCAN+rVV10": -1.51, "HSE06-D3(BJ)": -1.48, "rev-vdW-DF2": -1.13, "RPBE": 1.71}], "agreement": {"margin": 0.03, "all methods but RPBE": {"on_each_member's_sign": {"agree": 2, "disagree": 0}, "on_each_pair's_order": {"agree": 1, "disagree": 0}}, "all methods": {"on_each_member's_sign": {"agree": 0, "disagree": 2}, "on_each_pair's_order": {"agree": 0, "disagree": 1}}, "HSE06-D3(BJ) against r²SCAN+rVV10": {"on_each_member's_sign": {"agree": 2, "disagree": 0}, "on_each_pair's_order": {"agree": 1, "disagree": 0}, "mean_difference": -0.075, "mean_absolute_difference_as_percent_of_the_mean_size": 9.3, "mean_absolute_difference_in_changes_between_members_as_percent_of_their_mean_size": 28.0}, "rev-vdW-DF2 against r²SCAN+rVV10": {"on_each_member's_sign": {"agree": 2, "disagree": 0}, "on_each_pair's_order": {"agree": 1, "disagree": 0}, "mean_difference": 0.2, "mean_absolute_difference_as_percent_of_the_mean_size": 17.6, "mean_absolute_difference_in_changes_between_members_as_percent_of_their_mean_size": 48.0}, "RPBE against r²SCAN+rVV10": {"on_each_member's_sign": {"agree": 0, "disagree": 2}, "on_each_pair's_order": {"agree": 0, "disagree": 1}, "mean_difference": 2.32, "mean_absolute_difference_as_percent_of_the_mean_size": 204.4, "mean_absolute_difference_in_changes_between_members_as_percent_of_their_mean_size": 240.0}}}, {"quantity": "the reaction energy, in eV", "methods_and_checks": [{"for": ["Si(100)-(2×1), with one H on each dimer atom"], "about": "Plane-wave PAW DFT on slabs in VASP 6.6.1, with no zero-point terms. A learned potential proposed the structures, r²SCAN+rVV10 converged them, and any other method is a single point on those. This sort of step hasn't been checked against measurements. Where 17 of our saddles' energies from the gas were set against experiments, mostly for small molecules on silicon and metals, r²SCAN+rVV10 was off by 0.38 eV on average (70% of their mean size), and too low in 16. On the same structures the error was 0.30 eV (55%) in rev-vdW-DF2, 0.28 eV (51%) in RPBE. These checks, and any counts of repeated searches, are from calculations in our DFT code, another code. On our DFT code's structures for 81 cases, VASP's barriers and energies differed from that code's by a mean 0.016 eV in r²SCAN+rVV10 (1.4% of their mean size), by 0.009 eV or less in HSE06-D3(BJ) and RPBE (under 1%), and by 0.031 eV in rev-vdW-DF2 (3%). In the 38 quickest of 64 cases that were repeated whole, r²SCAN+rVV10's values differed by a median 0.013 eV (1%). But three of those searches ended with another path or site, and had values up to fourfold, or 1.5 eV, apart. RPBE has no dispersion term, so can put a state that dispersion binds, as it does a large adsorbed molecule, far too high. The methods' agreement is therefore also counted without it."}, {"for": ["amorphous InGaZnO₄ with 6.9 OH per nm²"], "about": "Plane-wave PAW DFT on slabs in VASP 6.6.1, with no zero-point terms. A learned potential proposed the structures, r²SCAN+rVV10 converged them, and any other method is a single point on those. This sort of step missed our check against measurements. Against 4 measured apparent activation energies, of silanes with silica's OH and of water with Al–CH₃, with zero-point terms added, r²SCAN+rVV10 was off by 0.27 eV on average (31% of their mean size), and too low in 2. On the same structures the error was 0.26 eV (30%) in HSE06-D3(BJ), 0.28 eV (33%) in rev-vdW-DF2, 0.48 eV (56%) in RPBE. Of 5 differences over 0.3 eV between those cases, r²SCAN+rVV10 had the right sign in 3, and was off by 0.45 eV (55%) on average. One reference was measured in supercritical CO₂, and one is our slope through two measured rates. No barrier of a metal precursor, or on a nitride, was checked. As a rough test of energies, one molecule's ligand exchanges in r²SCAN+rVV10 released this share of a whole cycle's measured heat, which includes the film's condensation: 72% for Al₂O₃. These checks, and any counts of repeated searches, are from calculations in our DFT code, another code. On our DFT code's structures for 81 cases, VASP's barriers and energies differed from that code's by a mean 0.016 eV in r²SCAN+rVV10 (1.4% of their mean size), by 0.009 eV or less in HSE06-D3(BJ) and RPBE (under 1%), and by 0.031 eV in rev-vdW-DF2 (3%). In the 38 quickest of 64 cases that were repeated whole, r²SCAN+rVV10's values differed by a median 0.013 eV (1%). But three of those searches ended with another path or site, and had values up to fourfold, or 1.5 eV, apart. RPBE has no dispersion term, so can put a state that dispersion binds, as it does a large adsorbed molecule, far too high. The methods' agreement is therefore also counted without it."}], "members": [{"member": "Si(100)-(2×1), with one H on each dimer atom", "note": "Its own record lists a doubt.", "r²SCAN+rVV10": -0.31, "HSE06-D3(BJ)": -0.71, "rev-vdW-DF2": -0.36, "RPBE": 0.62}, {"member": "amorphous InGaZnO₄ with 6.9 OH per nm²", "note": "Its own record lists a doubt. In RPBE another of its products lies lower. It lies at whichever site of one amorphous patch its own search chose, so a difference from another member can be that of their sites.", "r²SCAN+rVV10": -1.71, "HSE06-D3(BJ)": -1.63, "rev-vdW-DF2": -1.35, "RPBE": 0.37}], "agreement": {"margin": 0.03, "all methods but RPBE": {"on_each_member's_sign": {"agree": 2, "disagree": 0}, "on_each_pair's_order": {"agree": 1, "disagree": 0}}, "all methods": {"on_each_member's_sign": {"agree": 0, "disagree": 2}, "on_each_pair's_order": {"agree": 1, "disagree": 0}}, "HSE06-D3(BJ) against r²SCAN+rVV10": {"on_each_member's_sign": {"agree": 2, "disagree": 0}, "on_each_pair's_order": {"agree": 1, "disagree": 0}, "mean_difference": -0.16, "mean_absolute_difference_as_percent_of_the_mean_size": 23.8, "mean_absolute_difference_in_changes_between_members_as_percent_of_their_mean_size": 34.3}, "rev-vdW-DF2 against r²SCAN+rVV10": {"on_each_member's_sign": {"agree": 2, "disagree": 0}, "on_each_pair's_order": {"agree": 1, "disagree": 0}, "mean_difference": 0.155, "mean_absolute_difference_as_percent_of_the_mean_size": 20.3, "mean_absolute_difference_in_changes_between_members_as_percent_of_their_mean_size": 29.3}, "RPBE against r²SCAN+rVV10": {"on_each_member's_sign": {"agree": 0, "disagree": 2}, "on_each_pair's_order": {"agree": 1, "disagree": 0}, "mean_difference": 1.5, "mean_absolute_difference_as_percent_of_the_mean_size": 149.0, "mean_absolute_difference_in_changes_between_members_as_percent_of_their_mean_size": 82.1}}}]}